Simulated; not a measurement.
{"property": "how strain changes a hop's barrier", "host": "rhombohedral LaAlO3", "formula": "LaAlO3", "defect": "an interstitial Li", "symbol": "Li_i", "method": "Plane-wave PAW DFT, in a supercell of 160 sites with one k-point away from Γ, Gaussian smearing of 0.01 eV and no symmetry, at 0 K and without vibrations, dispersion or spin–orbit coupling. The starts are the lowest form and the highest saddle of the lowest path for long-range travel that a search with elastic bands had found in r²SCAN, without strain and with an older build. r²SCAN relaxed the atoms to 0.005 eV/Å without strain, and to 0.01 at each strain of the series. The saddle, to twice those forces, came from a minimum-mode search that tested its curvature and order once but not its ends, and was mostly followed by relaxations across that mode and our own Newton steps along it. HSE06 and PBEsol each moved the atoms again, without strain. Each method has its own lattice and elastic constants, and its cutoff's middle is 570 eV in r²SCAN, 510 eV in HSE06 and 510 eV in PBEsol. Each relaxed cell was searched for lower electronic states. A strained one starts from the unstrained structure and magnetic order, so another form may come lower under strain. Dipoles come from the stress less the perfect supercell's, averaged over the defect's own symmetry. Charged formation energies have Kumagai and Oba's correction, with r²SCAN's static permittivity and its slope in the strain. Their dipoles take the band edge's own slope, in place of the program's estimated offset. A barrier is a plain difference of energies.", "known_error": "This kind missed its check against measurements. The main methods missed five measured migration volumes, all small, by 93% of their mean size on average. Only one was in a host with a gap, germanium, where r²SCAN has the right sign but over twice the size. No saddle's anisotropy was checked. A migration volume can depend on the supercell's size, mostly in oxides and Ge. In r²SCAN a larger supercell changed 13 of 77 migration volumes by over 10% and 0.5 Å³, with a median of 19% among those. Ten of them were among the 32 in oxides, and two among the five in Ge.", "definitions": "Strain and stress are positive in tension. The conventional cell's a lies along x and its b in the plane of x and y, and tensors are listed as xx, yy, zz, yz, xz and xy. The elastic dipole is minus the formation energy's slope in the strain, with the atoms' chemical potentials fixed. The relaxation volume is that energy's slope in the pressure, where 1 Å³ is 6.24 meV/GPa. It's the crystal's change of volume at a fixed number of sites. An atom's listed neighbours are only its nearest, and may leave out bonds that are over about a tenth longer. A charged defect's values depend on where its electrons go, and have the Fermi level tied to the valence band's top unless they name the conduction band. Where a strain splits either edge, dipoles and slopes take its mean. The barrier is the saddle's energy over the lowest form's, which needn't lie beside it, and leaves out the defect's formation. The migration dipole is the saddle's less the mean over the lowest form's orientations, and a positive migration volume means that pressure raises the barrier. Under biaxial strain the crystal is a film on the named plane with a free face, and under uniaxial stress a bar along the named direction with free sides, both by linear elasticity. Slopes are for the printed orientation under each equivalent plane or direction. The series takes at each sign the one that lowers the energy most, as if the defect could turn, and does so for the form and the saddle separately, so it gives the easiest copy of this hop, which needn't be enough for long-range travel. The barrier's slopes hold only while a strain splits the lowest form's orientations by less than kT.", "notes": ["This host's stress is far from linear in a strain of 1%, so its elastic constants, and the volumes and slopes that rest on them, are rough.", "This charge needn't be the stable one at a given Fermi level.", "At a uniaxial strain of +1% in r²SCAN, the lowest form may have changed its form, as its energy is 17 meV higher than the stresses account for.", "The series has no value for the lowest form at a biaxial strain of -2% and a uniaxial strain of -1%, since the whole supercell distorted, so the strained host may not be stable around it.", "In r²SCAN even the far atoms around the saddle moved by a mean 0.18 Å, so its dipole probably depends on the supercell.", "At a uniaxial strain of +1% in r²SCAN, the saddle may have changed its form, as its energy is 17 meV higher than the stresses account for.", "The series has no value for the saddle at a biaxial strain of -2% and a uniaxial strain of -1%, since the whole supercell distorted, so the strained host may not be stable around it."], "host_crystal": {"space_group": "R-3c", "a_b_c_Å": {"r²SCAN": [5.369, 5.369, 13.111], "HSE06": [5.359, 5.359, 13.07], "PBEsol": [5.354, 5.354, 13.05]}, "volume_per_atom_Å3": {"r²SCAN": 10.91, "HSE06": 10.83, "PBEsol": 10.8}, "bulk_modulus_GPa": {"r²SCAN": 200, "HSE06": 200, "PBEsol": 195}, "elastic_constants_in_r²SCAN_GPa": {"C11": 335, "C12": 164, "C13": 95, "C14": 47, "C24": -47, "C33": 427, "C44": 114, "C56": 47, "C66": 86}, "band_gap_eV": {"r²SCAN": 4.39, "HSE06": 5.46, "PBEsol": 3.94}, "gap_under_pressure_meV_per_GPa": {"r²SCAN": -5.9, "HSE06": -9.1, "PBEsol": -7.3}}, "lowest_form": {"charge": 1, "net_spin_μB": 0, "structure_in_r²SCAN": {"point_group_within_0.1_Å": "-1", "in_words": "One Li lies between the sites, with 4 O at 1.85 to 1.87 Å, 2 La at 2.29 Å and 4 Al at 2.65 to 2.66 Å. The host's other largest moves are La by 0.40 Å and La by 0.40 Å.", "nearest_atoms_Å": ["Li 0.00 0.00 0.00", "O 0.11 1.45 1.16", "O -0.11 -1.45 -1.16", "O 1.42 0.70 -0.99", "O -1.42 -0.70 0.99", "La -1.62 0.95 -1.32", "La 1.62 -0.95 1.32", "Al 1.33 -0.77 -2.17", "Al 1.33 2.30 0.01", "Al -1.33 -2.30 -0.01", "Al -1.33 0.77 2.17"]}, "Bader_charges_and_volumes_in_r²SCAN": "Li +0.85 e and 2.2 Å³; the perfect host's Al +2.60 e and 3.0 Å³; the perfect host's La +2.14 e and 16.6 Å³; the perfect host's O -1.58 e and 11.6 Å³", "elastic_dipole_eV": {"r²SCAN": [8.7, 6.2, 12.2, -3.4, 7.1, -1.3], "HSE06": [7.8, 6.1, 13.2, -3.3, 7.4, -0.3], "PBEsol": [7.1, 6.6, 13.6, -2.6, 6.5, 0.5]}, "relaxation_volume_Å3": {"r²SCAN": 7.2, "HSE06": 7.1, "PBEsol": 7.4}, "relaxation_volume_with_the_Fermi_level_at_the_conduction_band_Å3": {"r²SCAN": 6.2, "HSE06": 5.7, "PBEsol": 6.2}}, "saddle": {"charge": 1, "net_spin_μB": 0, "structure_in_r²SCAN": {"point_group_within_0.1_Å": "2", "in_words": "One Li has 1 O at 1.60 Å, 4 O at 2.05 to 2.06 Å, 1 La at 2.14 Å and 2 Al at 2.26 Å, and lies 0.85 Å from a site of O, which in the perfect crystal has 6 neighbours at a mean 2.42 Å. One O has 1 Li at 1.60 Å, 2 Al at 2.01 Å, 1 La at 2.28 Å and 2 La at 2.76 Å, and lies 0.75 Å from a site of O, which in the perfect crystal has 6 neighbours at a mean 2.42 Å. The host's other largest moves are La by 0.47 Å, O by 0.46 Å, O by 0.46 Å and O by 0.46 Å.", "nearest_atoms_Å": ["O 0.80 0.00 0.00", "Li -0.80 0.00 0.00", "Al 0.33 1.60 1.13", "Al 0.33 -1.60 -1.13", "O -1.09 2.02 -0.13", "O -1.09 -2.02 0.13", "O -1.06 -0.54 -1.97", "O -1.06 0.54 1.97", "La -2.94 0.00 0.00", "La 3.08 0.00 0.00", "La 0.29 1.57 -2.21", "La 0.29 -1.57 2.21"]}, "Bader_charges_and_volumes_in_r²SCAN": "Li +0.85 e and 2.2 Å³; O -1.57 e and 11.2 Å³", "elastic_dipole_eV": {"r²SCAN": [28.3, 0.4, 8.5, -0.2, 0.0, 0.0], "HSE06": [27.8, -1.0, 8.9, -0.1, 0.0, 0.0], "PBEsol": [27.2, -1.3, 8.9, -0.4, 0.0, 0.0]}, "relaxation_volume_Å3": {"r²SCAN": 10.0, "HSE06": 9.6, "PBEsol": 9.5}, "relaxation_volume_with_the_Fermi_level_at_the_conduction_band_Å3": {"r²SCAN": 9.0, "HSE06": 8.1, "PBEsol": 8.4}}, "hop": {"largest_moves_between_its_ends": "Li by (0.0, -1.6, 2.2) Å", "barrier_eV": {"r²SCAN": 0.71, "HSE06": 0.62, "PBEsol": 0.57}, "migration_dipole_eV": {"r²SCAN": [20.8, -7.0, -3.7, -0.2, 0.0, 0.0], "HSE06": [20.9, -7.9, -4.3, -0.1, 0.0, 0.0], "PBEsol": [20.4, -8.1, -4.7, -0.4, 0.0, 0.0]}, "migration_volume_Å3": {"r²SCAN": 2.8, "HSE06": 2.4, "PBEsol": 2.2}, "slopes_of_the_barrier": {"meV_per_%_of_biaxial_strain": {"(0 0 1)": {"r²SCAN": -154, "HSE06": -149, "PBEsol": -145}}, "meV_per_%_of_strain_under_uniaxial_stress": {"[1 0 0]": {"r²SCAN": -252, "HSE06": -258, "PBEsol": -271}, "[1 1 0], [0 1 0]": {"r²SCAN": 74, "HSE06": 80, "PBEsol": 107}}}, "classical_rates_with_an_assumed_prefactor_of_1e13_per_s": {"at_400_°C": {"log10_of_hops_per_s": {"r²SCAN": 7.7, "HSE06": 8.3, "PBEsol": 8.7}, "factor_at_1_GPa_of_pressure": {"r²SCAN": 0.74, "HSE06": 0.77, "PBEsol": 0.79}, "range_of_the_methods_in_decades": 1.0}}}, "agreement_of_the_methods": "Each of the defect's volumes and slopes has 3 methods. Of the 8 that aren't close to zero, they agree on every sign, and their range is a median 8% of the largest size.", "series_in_r²SCAN": {"hydrostatic_pressure": {"volume_change_%": [-1.5, 0.0, 1.5], "pressure_GPa": [3.11, 0.0, -2.89], "lowest_form": {"mean_distance_from_Li_to_its_4_nearest_O_Å": [1.853, 1.862, 1.871]}, "saddle": {"mean_distance_from_Li_to_its_1_nearest_O_Å": [1.589, 1.597, 1.604]}, "barrier_eV": [0.764, 0.708, 0.658]}, "biaxial_strain_on_(0 0 1)": {"strain_%": [-2.0, -1.0, 0.0, 1.0, 2.0], "stress_GPa": [-9.87, -4.75, 0.0, 4.41, 8.51], "volume_change_per_unit_strain": 1.56, "lowest_form": {"mean_distance_from_Li_to_its_4_nearest_O_Å": [null, 1.853, 1.862, 1.872, 1.883]}, "saddle": {"mean_distance_from_Li_to_its_1_nearest_O_Å": [null, 1.584, 1.597, 1.609, 1.621]}, "barrier_eV": [null, 0.865, 0.708, 0.557, 0.421]}, "uniaxial_stress_along_[1 0 0]_unless_another_is_named": {"strain_%": [-1.0, 0.0, 1.0], "stress_GPa": [-2.92, 0.0, 3.09], "volume_change_per_unit_strain": 0.35, "lowest_form": {"mean_distance_from_Li_to_its_4_nearest_O_Å": [null, 1.862, 1.863]}, "saddle": {"mean_distance_from_Li_to_its_1_nearest_O_Å": [null, 1.597, 1.607]}, "barrier_eV": [null, 0.708, 0.536]}}, "run_times": ["r²SCAN relaxation and search for lower states of the perfect supercell, in the DFT code (160 atoms): 339 s on 8 vCPUs (AMD EPYC).", "r²SCAN relaxation and search for lower states, in the DFT code (161 atoms): 234 s on 8 vCPUs (AMD EPYC).", "r²SCAN relaxations and searches for lower states under strain of the perfect supercell, in the DFT code, 4 runs (160 atoms): 477 to 950 s each on 8 vCPUs (AMD EPYC).", "r²SCAN relaxations and searches for lower states under strain, in the DFT code (161 atoms): 1,936 s on 8 vCPUs (AMD EPYC).", "r²SCAN saddle search and search for lower states, in the DFT code (161 atoms): 928 s on 8 vCPUs (AMD EPYC).", "r²SCAN saddle searches and searches for lower states under strain, in the DFT code (161 atoms): 9,745 s on 8 vCPUs (Intel Xeon).", "HSE06 relaxation and search for lower states of the perfect supercell, in the DFT code (160 atoms): 37 s on one H200.", "HSE06 relaxation and search for lower states, in the DFT code (161 atoms): 44 s on one H100.", "HSE06 saddle search and search for lower states, in the DFT code (161 atoms): 48 s on one H100.", "PBEsol relaxation and search for lower states of the perfect supercell, in the DFT code (160 atoms): 165 s on 8 vCPUs (AMD EPYC).", "PBEsol relaxation and search for lower states, in the DFT code (161 atoms): 161 s on 8 vCPUs (AMD EPYC).", "PBEsol saddle search and search for lower states, in the DFT code (161 atoms): 493 s on 8 vCPUs (Intel Xeon)."]}